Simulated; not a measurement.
{"material": "Hf0.5Zr0.5O2 with uncompensated vacancies on 3.12% of the O sites, as a (111) film at 0% biaxial strain", "series": ["Hf0.5Zr0.5O2 with n uncompensated anion vacancies, in a cell of 32 formula units, as a (111) film at 0% strain: the number n changes", "Fluorite oxides with 2 uncompensated anion vacancies, in a cell of 32 formula units, as a (111) film at 0% strain: the host changes", "Hf0.5Zr0.5O2 with 2 uncompensated anion vacancies, in a cell of 32 formula units, as a (111) film: the strain changes"], "method": "Plane-wave PAW DFT in our DFT code, with static nuclei, in a neutral periodic cell of 32 formula units, Hf16Zr16O62. Structures were searched with the learned potential PET-MAD, which also proposed the steps, and relaxed on r²SCAN+rVV10's forces at the k-point (¼, ¼, ¼). Values in r²SCAN, PBEsol and LDA are each relaxed again in that functional, on its own lattice, and HSE06's are single points on the r²SCAN+rVV10 structures. Energies, gaps and charges are taken on four k-points that include Γ, after a search for lower electronic states, which also tries spin in the main method, and in the others if the gap is narrow. A gap is between the last filled and the first empty level there, a defect's included. The smooth cutoff is centred at 570 eV, or 510 eV in HSE06. The film is a bulk cell with no surfaces, whose plane is held at this strain from the same composition's stress-free polar phase (positive is tensile). It can stretch and shear out of that plane. The polar phase's long axis is a, its polar and spacer layers alternate along b, and its polar axis is c. Space groups are those of the pure oxides. The starting state was tested for a plateau by relaxing its atoms further, towards 0.001 eV/Å, and then its cell if they moved, and any fall of over 0.5 meV per formula unit was kept. The reversed states and any minimum on a route weren't tested so. The cations are in one fixed quasi-random arrangement. Coordinations are Hoppe's effective ones, with their weighted bond lengths. The dopants' and vacancies' sites aren't searched again in the reversed state, so it can differ in energy. Uniform reversal is a climbing elastic band on which the rows of anions along c are held in step, as is the ions' net shift along a and b. The atoms are otherwise free. A barrier is its top over the starting state. That top wasn't tested for a second unstable direction, so a lower way may lie beside it. The polarisation is half the charge that a reversal moves along c, by Berry phases. Those phases, and the images' and the reversed state's energies, are at (¼, ¼, ¼). The steepest slope is the field along c at which the band's own path would run downhill throughout. Nothing is relaxed in a field, so it only estimates the intrinsic coercive field. Real films switch by nuclei and moving walls, at lower fields. The free path holds no atoms, and its barrier depends on the cell's size. It was searched with PET-MAD, on which its way between the saddles rests. The other methods have only the saddle that is highest in the main one. PET-MAD would relax an uncompensated vacancy as a charged one, so it searched with those filled, and DFT refined the summits with them empty. So a path that begins at such a vacancy wasn't looked for.", "known_errors": ["The checks against measurements give mean differences, for r²SCAN+rVV10 unless another method is named. Our marks were set beforehand. A value's is in brackets, and changes between compositions or stresses have to be within 50% of their size, with 80% going the right way.", "The polarisation by the tetragonal route, against spontaneous ones inferred from Y-doped HfO2 films: 12% off on 3 values (mark 20%). This met our marks.", "That polarisation, against √3 times the remanent one of (111) HfO2 films with Ce, Y or Zr: 2.1 times as large on 5 values (mark 20%); the changes are 46% off; 2 of 2 go the right way. This missed our marks. A remanent value counts only the part of a film that is polar and switches.", "The steepest slope of a uniform reversal's energy against its polarisation, on the route where it's least, against the coercive fields along c of (111) HfO2 films with Ce, Y or Zr: 7.7 times as large on 5 values (mark 50%). This missed our marks. Films switch by nuclei and moving walls.", "Barriers have no measured values. Other dopants weren't checked, nor the effects of vacancies or strain.", "VASP's r²SCAN+rVV10 differs by 4% on 22 barriers (of 74 meV per formula unit on average).", "In undoped crystals, on 24 barriers (of 106 meV per formula unit on average), the differences from the RPA are 5% for r²SCAN+rVV10, 7% for r²SCAN, 5% for PBEsol, 9% for LDA and 12% for HSE06.", "The free path is searched twice, the second time harder, and the lower sound one is kept. ", "Our DFT code warns that the Berry phases' mesh is coarse, but 2×2×4 k-points changed 15 polarisations by 0.3% at most.", "Another quasi-random arrangement of the dopants changed 48 uniform barriers by 11% on average, and 37 meV per formula unit at most."], "starting_state": {"r²SCAN+rVV10": {"a_b_c_A": [5.247, 5.044, 5.042], "volume_per_cation_site_A3": 33.37, "by_element": {"Hf": {"coordination": 6.7, "bond_A": 2.133, "bader_charge_e": 2.71}, "Zr": {"coordination": 6.4, "bond_A": 2.14, "bader_charge_e": 2.55}, "O": {"coordination": 3.4, "bond_A": 2.135, "bader_charge_e": -1.36}}, "mean_anion_shifts_from_fluorite_A": {"tetragonal_along_a": 0.365, "polar_along_c": 0.306, "antipolar_along_c": 0.301}, "mean_stress_in_the_plane_GPa": 0.1}, "gap_eV": {"r²SCAN+rVV10": 1.73, "HSE06": 2.36}}, "uniform_reversal": {"by the tetragonal structure": {"motion": "The threefold oxygens go back through their fluorite sites, and the same layers end polar.", "barrier_meV_per_formula_unit": {"r²SCAN+rVV10": 65.6, "r²SCAN": 63.6, "PBEsol": 63.5, "LDA": 62.1, "HSE06": 61.3}, "polarisation_uC_per_cm2": {"r²SCAN+rVV10": 55.9, "r²SCAN": 53.8, "PBEsol": 56.5, "LDA": 59.1}, "steepest_slope_as_a_field_there_and_back_MV_per_cm": {"r²SCAN+rVV10": [15.0, 15.0], "r²SCAN": [14.5, 14.6], "PBEsol": [15.2, 15.1], "LDA": [15.3, 15.4]}, "reversed_state's_energy_meV_per_formula_unit": {"r²SCAN+rVV10": 0.8, "r²SCAN": 0.9, "PBEsol": 0.8, "LDA": 0.7}, "r²SCAN+rVV10": {"tetragonal_minimum": "yes", "polarisation_normal_to_the_film_uC_per_cm2": 32.7, "anions'_mean_travel_against_the_cations_A": 0.612, "effective_charge_of_an_anion_over_that_travel_e": -1.96, "images": {"charge_switched_uC_per_cm2": [0.0, 7.6, 16.0, 25.2, 34.1, 45.6, 56.7, 68.8, 79.0, 89.7, 97.9, 105.1, 111.8], "energy_meV_per_formula_unit": [0.0, 9.7, 34.3, 57.9, 65.6, 59.6, 53.6, 59.7, 64.7, 52.6, 29.1, 8.6, 0.8], "largest_force_left_eV_per_A": 0.08}}, "top": {"r²SCAN+rVV10": {"a_b_c_A": [5.214, 5.065, 5.061], "angles_deg": [89.5, 90.2, 90.1], "volume_per_cation_site_A3": 33.41, "by_element": {"Hf": {"coordination": 6.2, "bond_A": 2.122, "bader_charge_e": 2.7}, "Zr": {"coordination": 6.1, "bond_A": 2.137, "bader_charge_e": 2.58}, "O": {"coordination": 3.2, "bond_A": 2.128, "bader_charge_e": -1.36}}, "mean_anion_shifts_from_fluorite_A": {"tetragonal_along_a": 0.297, "polar_along_c": 0.11, "antipolar_along_c": 0.083}, "mean_stress_in_the_plane_GPa": -0.6}, "gap_eV": {"r²SCAN+rVV10": 1.36, "HSE06": 1.99}}}, "with the layers changing roles": {"motion": "The spacer layers turn polar as the polar ones turn into spacers. Halfway is the Pbcn structure, or the tetragonal one where the antipolar shift vanishes.", "barrier_meV_per_formula_unit": {"r²SCAN+rVV10": 65.1, "r²SCAN": 63.6, "PBEsol": 63.0, "LDA": 61.4, "HSE06": 61.0}, "polarisation_uC_per_cm2": {"r²SCAN+rVV10": 54.9, "r²SCAN": 52.7, "PBEsol": 55.5, "LDA": 57.9}, "steepest_slope_as_a_field_there_and_back_MV_per_cm": {"r²SCAN+rVV10": [15.4, 11.2], "r²SCAN": [14.7, 11.1], "PBEsol": [14.9, 11.3], "LDA": [15.6, 11.4]}, "reversed_state's_energy_meV_per_formula_unit": {"r²SCAN+rVV10": 15.8, "r²SCAN": 15.8, "PBEsol": 14.8, "LDA": 13.8}, "antipolar_shift_near_halfway_A": {"r²SCAN+rVV10": 0.01, "r²SCAN": 0.02, "PBEsol": 0.02, "LDA": 0.01}, "r²SCAN+rVV10": {"polarisation_normal_to_the_film_uC_per_cm2": 32.1, "anions'_mean_travel_against_the_cations_A": 0.583, "effective_charge_of_an_anion_over_that_travel_e": -2.02, "images": {"charge_switched_uC_per_cm2": [0.0, 6.3, 11.5, 17.2, 24.8, 30.7, 33.5, 34.0, 45.6, 64.3, 77.1, 82.7, 89.9, 96.7, 103.2, 109.7], "energy_meV_per_formula_unit": [0.0, 6.7, 20.4, 38.6, 57.3, 64.2, 65.0, 65.0, 58.7, 56.6, 63.4, 61.3, 50.8, 35.6, 21.7, 15.8], "largest_force_left_eV_per_A": 0.08}}, "top": {"r²SCAN+rVV10": {"a_b_c_A": [5.212, 5.067, 5.061], "angles_deg": [89.5, 90.2, 90.1], "volume_per_cation_site_A3": 33.42, "by_element": {"Hf": {"coordination": 6.3, "bond_A": 2.124, "bader_charge_e": 2.7}, "Zr": {"coordination": 6.1, "bond_A": 2.137, "bader_charge_e": 2.58}, "O": {"coordination": 3.2, "bond_A": 2.13, "bader_charge_e": -1.36}}, "mean_anion_shifts_from_fluorite_A": {"tetragonal_along_a": 0.295, "polar_along_c": 0.109, "antipolar_along_c": 0.079}, "mean_stress_in_the_plane_GPa": -0.3}, "gap_eV": {"r²SCAN+rVV10": 1.36, "HSE06": 2.0}}}, "across the cation planes": {"motion": "The threefold oxygens go on through a plane of cations, by the Pbcm structure. That moves charge the opposite way to the other two routes.", "barrier_meV_per_formula_unit": {"r²SCAN+rVV10": 135.0, "r²SCAN": 149.3, "PBEsol": 136.6, "LDA": 130.9, "HSE06": 167.5}, "polarisation_uC_per_cm2": {"r²SCAN+rVV10": 65.4, "r²SCAN": 66.9, "PBEsol": 65.0, "LDA": 64.5}, "steepest_slope_as_a_field_there_and_back_MV_per_cm": {"r²SCAN+rVV10": [14.7, 14.7], "r²SCAN": [15.7, 15.7], "PBEsol": [15.0, 15.2], "LDA": [15.1, 15.3]}, "reversed_state's_energy_meV_per_formula_unit": {"r²SCAN+rVV10": 1.0, "r²SCAN": 0.8, "PBEsol": 1.5, "LDA": 1.6}, "r²SCAN+rVV10": {"polarisation_normal_to_the_film_uC_per_cm2": 38.3, "anions'_mean_travel_against_the_cations_A": 0.692, "effective_charge_of_an_anion_over_that_travel_e": -2.03, "images": {"charge_switched_uC_per_cm2": [0.0, 6.9, 16.9, 30.5, 47.2, 65.8, 83.7, 99.9, 113.5, 123.6, 130.8], "energy_meV_per_formula_unit": [0.0, 7.4, 32.6, 73.9, 116.2, 134.7, 117.4, 76.5, 34.9, 8.9, 1.0], "largest_force_left_eV_per_A": 0.07}}, "top": {"r²SCAN+rVV10": {"a_b_c_A": [5.29, 5.0, 4.939], "angles_deg": [91.7, 90.7, 90.0], "volume_per_cation_site_A3": 32.64, "by_element": {"Hf": {"coordination": 6.1, "bond_A": 2.115, "bader_charge_e": 2.7}, "Zr": {"coordination": 5.8, "bond_A": 2.132, "bader_charge_e": 2.54}, "O": {"coordination": 3.1, "bond_A": 2.111, "bader_charge_e": -1.35}}, "mean_anion_shifts_from_fluorite_A": {"tetragonal_along_a": 0.384, "polar_along_c": 0.64, "antipolar_along_c": 0.64}, "mean_stress_in_the_plane_GPa": 2.1}, "gap_eV": {"r²SCAN+rVV10": 2.08, "HSE06": 2.68}}}}, "easiest_uniform_route": {"r²SCAN+rVV10": "with the layers changing roles or by the tetragonal structure (within 2 meV)", "r²SCAN": "by the tetragonal structure or with the layers changing roles (within 2 meV)", "PBEsol": "with the layers changing roles or by the tetragonal structure (within 2 meV)", "LDA": "with the layers changing roles or by the tetragonal structure (within 2 meV)", "HSE06": "with the layers changing roles or by the tetragonal structure (within 2 meV)"}, "lowest_free_path_found": {"search": "PET-MAD relaxed 14 paths, towards 3 reversed states. The one that was kept, by its r²SCAN+rVV10 top, began as the route across the cation planes, taken by single rows of oxygen. It has 5 high summits in PET-MAD, of which r²SCAN+rVV10 refined 2.", "barrier_meV_per_formula_unit": {"r²SCAN+rVV10": 53.8, "r²SCAN": 58.6, "PBEsol": 52.8, "LDA": 51.7, "HSE06": 63.7}, "PET-MAD": {"deepest_well_on_the_way_under_both_polar_states_meV_per_formula_unit": 15}, "r²SCAN+rVV10": {"barrier_eV_per_cell": 1.72, "barrier_over_the_lowest_uniform_one": 0.83, "rows_of_oxygen_at_the_top": {"under a fifth of the way": 0, "on their way": 3, "over four fifths of the way": 5}}, "top": {"r²SCAN+rVV10": {"a_b_c_A": [5.241, 5.027, 5.043], "angles_deg": [90.2, 90.1, 90.2], "volume_per_cation_site_A3": 33.21, "by_element": {"Hf": {"coordination": 6.6, "bond_A": 2.132, "bader_charge_e": 2.71}, "Zr": {"coordination": 6.3, "bond_A": 2.143, "bader_charge_e": 2.54}, "O": {"coordination": 3.3, "bond_A": 2.134, "bader_charge_e": -1.36}}, "mean_anion_shifts_from_fluorite_A": {"tetragonal_along_a": 0.331, "polar_along_c": 0.843, "antipolar_along_c": 0.845}, "mean_stress_in_the_plane_GPa": 1.7}, "gap_eV": {"r²SCAN+rVV10": 1.92, "HSE06": 2.56}}}, "changes": {"from": "Hf0.5Zr0.5O2 with uncompensated vacancies on 3.12% of the O sites, stress-free", "the barrier to uniform reversal by the tetragonal structure, in meV per formula unit": {"r²SCAN+rVV10": 1.3, "r²SCAN": 0.4, "PBEsol": 0.8, "LDA": 1.2, "HSE06": 1.1, "methods_agree_on_the_sign": "too close to tell"}, "the barrier to uniform reversal with the layers changing roles, in meV per formula unit": {"r²SCAN+rVV10": 0.3, "r²SCAN": 0.1, "PBEsol": 0.3, "LDA": 0.7, "HSE06": 0.6, "methods_agree_on_the_sign": "too close to tell"}, "the barrier to uniform reversal across the cation planes, in meV per formula unit": {"r²SCAN+rVV10": 7.6, "r²SCAN": 5.6, "PBEsol": 7.2, "LDA": 11.6, "HSE06": 3.9, "methods_agree_on_the_sign": "yes"}, "the barrier on the lowest free path found, in meV per formula unit": {"r²SCAN+rVV10": 1.7, "r²SCAN": 1.3, "PBEsol": 1.6, "LDA": 1.9, "HSE06": -0.1, "methods_agree_on_the_sign": "too close to tell"}, "the polarisation that reverses by the tetragonal structure, in μC/cm²": {"r²SCAN+rVV10": 0.0, "r²SCAN": 0.0, "PBEsol": 0.0, "LDA": 0.0, "methods_agree_on_the_sign": "too close to tell"}, "the polarisation that reverses across the cation planes, in μC/cm²": {"r²SCAN+rVV10": -0.1, "r²SCAN": -0.1, "PBEsol": -0.1, "LDA": -0.1, "methods_agree_on_the_sign": "too close to tell"}}, "r²SCAN+rVV10_structure_at_the_top_with_the_layers_changing_roles": {"cell_A": [[10.424, 0.052, 0.035], [-0.071, 10.134, 0.035], [-0.071, 0.052, 10.122]], "fractional_positions": {"Hf": "0.0054 0.0020 0.0118; 0.0061 0.0045 0.5105; 0.9930 0.2470 0.7596; 0.0013 0.5064 0.5163; 0.9924 0.7479 0.2630; 0.2575 0.2477 0.5110; 0.2576 0.7464 0.5112; 0.4954 0.2499 0.2633; 0.4923 0.2475 0.7646; 0.5029 0.5027 0.0149; 0.5078 0.5020 0.5126; 0.4953 0.7477 0.2622; 0.7446 0.9992 0.7639; 0.7579 0.2447 0.0119; 0.7542 0.2472 0.5118; 0.7586 0.7469 0.0101", "Zr": "0.9934 0.2502 0.2637; 0.0073 0.5073 0.0057; 0.9962 0.7456 0.7604; 0.2455 0.0024 0.2647; 0.2439 0.0026 0.7612; 0.2527 0.2497 0.0147; 0.2430 0.5009 0.2632; 0.2460 0.5015 0.7625; 0.2535 0.7518 0.0161; 0.5040 0.0042 0.0152; 0.5063 0.0028 0.5125; 0.4934 0.7499 0.7668; 0.7464 0.0020 0.2628; 0.7453 0.5025 0.2623; 0.7451 0.4956 0.7665; 0.7548 0.7478 0.5149", "O": "0.1474 0.1278 0.1399; 0.1052 0.1322 0.3910; 0.1465 0.1382 0.6413; 0.1007 0.1349 0.8913; 0.0914 0.3831 0.1538; 0.1580 0.3866 0.4076; 0.0883 0.3908 0.6586; 0.1584 0.3954 0.9100; 0.1449 0.6277 0.1347; 0.1026 0.6331 0.3915; 0.1450 0.6393 0.6470; 0.0922 0.8815 0.1536; 0.1588 0.8864 0.4077; 0.0878 0.8942 0.6563; 0.1548 0.8831 0.9022; 0.3977 0.1220 0.1413; 0.3547 0.1188 0.3909; 0.3980 0.1171 0.6416; 0.3506 0.1234 0.8904; 0.3422 0.3655 0.1560; 0.4094 0.3637 0.4068; 0.3399 0.3601 0.6558; 0.4067 0.3693 0.9030; 0.3975 0.6203 0.1405; 0.3529 0.6173 0.3909; 0.4006 0.6175 0.6402; 0.3449 0.6242 0.8906; 0.3439 0.8666 0.1569; 0.4091 0.8617 0.4062; 0.3390 0.8627 0.6547; 0.4057 0.8696 0.9035; 0.6470 0.1355 0.1414; 0.6037 0.1355 0.3917; 0.6490 0.1289 0.6409; 0.6031 0.1288 0.8893; 0.5884 0.3914 0.1575; 0.6580 0.3870 0.4054; 0.5909 0.3810 0.6534; 0.6550 0.3808 0.9077; 0.6476 0.6361 0.1412; 0.6023 0.6332 0.3911; 0.6554 0.6248 0.6404; 0.6020 0.6282 0.8919; 0.5907 0.8894 0.1582; 0.6589 0.8898 0.4067; 0.5920 0.8827 0.6549; 0.6559 0.8815 0.9046; 0.8984 0.1157 0.1401; 0.8531 0.1198 0.3923; 0.8966 0.1160 0.6411; 0.8524 0.1161 0.8903; 0.8362 0.3585 0.1585; 0.9087 0.3651 0.4071; 0.8428 0.3671 0.6506; 0.9064 0.3631 0.9029; 0.8967 0.6169 0.1419; 0.8540 0.6158 0.3981; 0.8579 0.6199 0.8855; 0.8399 0.8608 0.1555; 0.9088 0.8673 0.4021; 0.8394 0.8557 0.6613; 0.9070 0.8645 0.9079"}}, "run_times": ["tighter r²SCAN+rVV10 relaxations of the phases in our DFT code, 6 runs (94 atoms): 57 to 261 s each on 8 vCPUs (AMD EPYC 9755, Intel Xeon).", "one route's r²SCAN+rVV10 relaxations and elastic bands in our DFT code, with starts and steps from PET-MAD, 3 runs (94 atoms): 2,583 to 5,304 s each on 8 vCPUs (AMD EPYC 9755, Intel Xeon Platinum 8488C).", "a search for paths with PET-MAD, and its r²SCAN+rVV10 saddles in our DFT code, 2 runs (94 atoms): 1,609 to 2,540 s each on 16 vCPUs (Intel Xeon 6975P-C, Intel Xeon Platinum 8488C).", "r²SCAN+rVV10 single points in our DFT code, with a search for lower electronic states and Bader charges (94 atoms): 3,647 s on 8 vCPUs (AMD EPYC 9755).", "the phases, bands and saddle relaxed again in r²SCAN, in our DFT code, with steps from PET-MAD (94 atoms): 6,197 s on 8 vCPUs (AMD EPYC 9755).", "tighter r²SCAN relaxations of the phases in our DFT code (94 atoms): 300 s on 8 vCPUs (AMD EPYC 9755).", "r²SCAN single points in our DFT code, with a search for lower electronic states (94 atoms): 1,203 s on 8 vCPUs (AMD EPYC 9755).", "the phases, bands and saddle relaxed again in PBEsol, in our DFT code, with steps from PET-MAD (94 atoms): 3,779 s on 8 vCPUs (Intel Xeon 6975P-C).", "tighter PBEsol relaxations of the phases in our DFT code (94 atoms): 215 s on 8 vCPUs (AMD EPYC 9755).", "PBEsol single points in our DFT code, with a search for lower electronic states (94 atoms): 185 s on 8 vCPUs (AMD EPYC 9755).", "the phases, bands and saddle relaxed again in LDA, in our DFT code, with steps from PET-MAD (94 atoms): 4,184 s on 8 vCPUs (AMD EPYC 9755).", "tighter LDA relaxations of the phases in our DFT code (94 atoms): 268 s on 8 vCPUs (AMD EPYC 9755).", "LDA single points in our DFT code, with a search for lower electronic states (94 atoms): 182 s on 8 vCPUs (AMD EPYC 9755).", "HSE06 single points in our DFT code, with a search for lower electronic states (94 atoms): 191 s on one H100.", "r²SCAN+rVV10 single points in our DFT code, with a search for lower electronic states and Berry phases (94 atoms): 2,715 s on 8 vCPUs (AMD EPYC 9755).", "r²SCAN single points in our DFT code, with a search for lower electronic states and Berry phases (94 atoms): 3,061 s on 8 vCPUs (AMD EPYC 9755).", "PBEsol single points in our DFT code, with a search for lower electronic states and Berry phases (94 atoms): 587 s on 8 vCPUs (AMD EPYC 9755).", "LDA single points in our DFT code, with a search for lower electronic states and Berry phases (94 atoms): 523 s on 8 vCPUs (AMD EPYC 9755)."]}